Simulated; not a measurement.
{"formula": "NaBaPdH3", "space_group": "P6_3/mmc", "property": "band gap under pressure", "method": {"name": "r²SCAN, from cells of slightly less and more volume with the shape and atoms relaxed, at 0 K", "program": "dft", "known_error": "In our tests of r²SCAN on nine mostly stiff crystals without moments, the gap's dE/d ln V was on average 1.0 eV from the measured one and its dE/dP 7 meV per GPa, though a soft crystal's error per GPa can be many times that."}, "notes": ["The remaining notes are on the crystal's structure and ground state.", "The gap in r²SCAN is typically 20 to 30% too narrow, by our tests."], "structure": {"cell": {"a": 6.066, "c": 6.055}, "sites": [["Na", "2a", 0, 0, 0], ["Ba", "2c", "1/3", "2/3", 0.25], ["Pd", "2d", "1/3", "2/3", 0.75], ["H", "6h", 0.8312, 0.6624, 0.25]], "relaxed_in": "r²SCAN", "starting_structure": "a calculated one from the Materials Project"}, "values": {"gap_slope_with_pressure_meV_per_GPa": 27.6, "gap_slope_with_log_volume_eV": -1.06, "least_direct_gap_slope_with_log_volume_eV": -1.35, "hydrostatic_bulk_modulus_GPa": 38.3}, "ground_state": {"method": "r²SCAN", "program": "dft", "energy_above_hull_meV_per_atom": 0, "band_gap_eV": 1.84, "magnetic_order": "none"}, "notes_on_the_results": {"notes": ["With 2% less and more volume (steps of 0.02 in ln V), and the shape and atoms relaxed, the pressure changes by +0.80 and −0.73 GPa, which is a bulk modulus of 38.3 GPa. Each 1% of volume changes a by 0.33% and c by 0.34%.", "The r²SCAN gap changes by +21 meV when squeezed and by −21 meV when stretched, so dE/d ln V is −1.06 eV and dE/dP is 27.6 meV per GPa.", "The least direct gap changes by +27 meV when squeezed and by −27 meV when stretched, so its dE/d ln V is −1.35 eV and its dE/dP is 35.1 meV per GPa."]}, "run_times": {"this_property": ["r²SCAN relaxation in a fixed cell, 5 runs (12 atoms, 6×6×6 k-mesh): from 7 s (3 steps) to 9 s (2 steps) on 16 vCPUs (Intel Xeon), summing to 39 s.", "r²SCAN single point with band energies, 3 runs (12 atoms, 4×4×4 k-mesh): from 16 s (bands at 41 k-points) to 16 s (bands at 42 k-points) on 4 vCPUs (Intel Xeon), summing to 48 s.", "Together these used 14 vCPU-minutes."]}}